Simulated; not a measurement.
{"formula": "ZnRh2Se4", "space_group": "Fd-3m", "property": "dielectric response", "method": {"name": "r²SCAN perturbation theory, at 0 K", "program": "dft", "known_error": "In our tests against measurements, in r²SCAN, electronic permittivities over 5, in transition metals' compounds, were typically 16% too high (12 crystals), and static ones under 20 in those compounds were 13% off (10, mostly measured at room temperature)."}, "notes": ["In our tests on crystals that have gaps under 1.5 eV and no Pb or Bi, the electronic permittivity was up to 40% off.", "The indices and the reflectance, at normal incidence, hold well below the gap and above the vibrations, and the polarisability is by Clausius and Mossotti's relation.", "Tensors have x along a and y in the plane of a and b, and a Born tensor is that of the atom at its site's listed position, with a row for each direction of the field.", "The listed frequencies are harmonic, at Γ and transverse, with each degenerate set given once. Stability away from Γ wasn't calculated."], "caution": "Some of these results are doubtful; see the notes after them.", "structure": {"origin_choice": 2, "cell": {"a": 10.454}, "sites": [["Zn", "8a", 0.125, 0.125, 0.125], ["Rh", "16d", 0.5, 0.5, 0.5], ["Se", "32e", 0.2623, 0.2623, 0.2623]], "relaxed_in": "r²SCAN", "starting_structure": "a calculated one, made by putting other elements into a structure from the Materials Project or the Crystallography Open Database and relaxing it with the learned potential PET-OMat"}, "values": {"static_permittivity": 15.4, "electronic_permittivity": 14.4, "ionic_permittivity": 1.04, "refractive_index": 3.79, "principal_refractive_indices": [3.792, 3.792, 3.792], "birefringence": 0.0, "reflectance_below_the_gap": 0.339, "electronic_polarisability_Å3_per_formula_unit": 27.9, "static_permittivity_tensor": [[15.4, 0, 0], [0, 15.4, 0], [0, 0, 15.4]], "electronic_permittivity_tensor": [[14.4, 0, 0], [0, 14.4, 0], [0, 0, 14.4]], "born_charges_e": [{"site": "Zn", "mean": 1.87}, {"site": "Rh", "mean": 0.46, "tensor": [[0.46, 0.4, 0.4], [0.4, 0.46, 0.4], [0.4, 0.4, 0.46]]}, {"site": "Se", "mean": -0.7, "tensor": [[-0.7, -0.08, -0.08], [-0.08, -0.7, -0.08], [-0.08, -0.08, -0.7]]}], "infrared_active_frequencies_cm-1": [109, 183, 243, 271], "permittivity_that_each_adds": [0.53, 0.32, 0.03, 0.16], "other_optical_frequencies_cm-1": [102, 107, 168, 170, 177, 208, 211, 223, 227, 235, 236, 250], "highest_polar_longitudinal_frequency_cm-1": 272}, "ground_state": {"method": "r²SCAN", "program": "dft", "energy_above_hull_meV_per_atom": 5, "magnetic_order": "none"}, "notes_on_the_results": {"notes": ["The k-mesh may be coarse for the vibrations. It wasn't refined further, since a small error in their forces would change the static permittivity by under 4%.", "The least direct gap is only 0.73 eV in r²SCAN, whose gaps are usually too narrow, so the electronic permittivity and the figures that grow with it may be too large. In our tests r²SCAN's ε∞ was 7% above measurement in GaAs, but 29% in Cu₂O, whose band edge has d states.", "Of the 1.04 that the ions add to the mean permittivity, 0.53 comes from the vibration at 109 cm⁻¹ (kinetic energy 53% Zn, 28% Se and 19% Rh), 0.32 from that at 183 cm⁻¹ (34% Se, 33% Rh and 32% Zn) and 0.16 from that at 271 cm⁻¹ (60% Rh and 39% Se). The polar vibrations' mean frequency, weighted by what each adds and taken over inverse squares, is 136 cm⁻¹.", "The lowest optical vibration's kinetic energy is 55% Se and 45% Rh, and the highest one's 60% Rh and 39% Se.", "The structure's symmetry forbids piezoelectricity.", "The remaining notes are on the crystal's structure and ground state.", "At its size, the gap in r²SCAN is typically 20 to 40% too narrow, by our tests, and can be under half the real one."]}, "run_times": {"this_property": ["r²SCAN DFPT Γ-point phonons, permittivity and Born charges with their ground state (14 atoms, 5×5×5 k-mesh, further k-points of its own for the field's response): 72 s on 16 vCPUs (AMD EPYC)."]}}